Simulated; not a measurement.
{"formula": "BaBiF6", "space_group": "R-3m", "property": "refractive index and optical absorption", "method": {"name": "r²SCAN by independent particles, moved to HSE06's gap, without excitons, local fields, phonons or spin–orbit coupling", "program": "dft", "known_error": "We have no test on magnets, and in our tests on 54 other crystals with direct gaps over 1.2 eV, it missed the refractive index measured below the gap by 3% on average."}, "notes": ["The onsets share the error of HSE06's gap. We have no test on such magnets, and in our tests on 44 magnetic insulators of 3d metals HSE06 missed the measured gap by 0.7 eV on average.", "The remaining notes are on the crystal's structure and ground state.", "r²SCAN can choose the wrong magnetic order, or give one to a crystal that really has none."], "caution": "Some of these results are doubtful; see the notes after them.", "structure": {"cell": {"a": 7.662, "c": 7.733}, "sites": [["Ba", "3a", 0, 0, 0], ["Bi", "3b", 0, 0, 0.5], ["F", "18h", 0.1227, 0.8773, 0.6783]], "relaxed_in": "r²SCAN", "starting_structure": "a calculated one from the Alexandria database"}, "values": {"refractive_index_at_long_wavelengths": 1.87, "electronic_permittivity": 3.49, "refractive_index_at_589_nm": 1.31, "refractive_index_at_589_nm_by_polarisation": {"across c": 1.41, "along c": 1.08}, "birefringence_at_long_wavelengths": 0.384, "birefringence_at_589_nm": 0.797, "abbe_number": null, "onset_of_direct_absorption_at_1_per_μm_eV": 1.59, "onset_above_band_gap_eV": 0.34, "onset_of_direct_absorption_at_10_per_μm_eV": 1.59, "direct_absorption_at_589_nm_per_μm": 0, "efficiency_of_an_ideal_solar_cell_0.5_μm_thick_by_direct_absorption_percent": 7.9}, "ground_state": {"method": "r²SCAN", "program": "dft", "energy_above_hull_meV_per_atom": 97, "magnetic_order": "antiferromagnetic"}, "notes_on_the_results": {"notes": ["Every transition is moved up by 0.92 eV, which makes the least direct gap 1.59 eV, as in HSE06. The band gap in HSE06 is 1.25 eV, and without phonons nothing is absorbed between the two.", "The transition across r²SCAN's least direct gap is weak: its Kane energy 2|p|²/m is 0.36 eV, as a mean over polarisations (0.20 across c and 0.70 along c). No transition at that point up to 3.0 eV higher has a mean Kane energy of 1 eV. But absorption is strong just above that gap, so the transition across the least direct gap doesn't describe the edge.", "Up to 9 eV, the mean ε₂, smoothed by 0.1 eV, has peaks of 1.5 at 4.4 eV, 2.3 at 6.3 eV and 0.53 at 8.2 eV.", "The mean index rises by 0.9275 from 656 to 486 nm, for an Abbe number of 0.3, which doesn't count, since the crystal absorbs at or near those wavelengths.", "Sunlight (AM1.5G) offers 37.4 mA/cm² above the band gap of 1.25 eV, of which a film 500 nm thick on a mirror, with no reflection at its front, absorbs 9.3 by direct transitions. With only the radiative loss of a perfect absorber with that gap, a film's efficiency would be 7.9%. With so indirect a gap a real film also absorbs with a phonon's help, as silicon does, and could be far more efficient. That is as uncertain as the absorption near the edge.", "The shift exceeds the gap that it corrects, so the strength of the absorption near the edge is uncertain. Where that absorption is strong, the index is uncertain too, even at long wavelengths. In a magnet one shift for all transitions is crude, and those within an ion's own shell, which colour many such crystals, are missing. If p, d or f levels of Bi form a band edge, spin–orbit coupling mixes them, which can brighten a weak or forbidden transition, though not one that parity forbids.", "The order of its spins splits polarisations that the given structure makes alike, so the spread of the onsets is unsure, and the birefringence may owe something to that order.", "The remaining notes are on the crystal's structure and ground state.", "In r²SCAN, a gap as narrow as this crystal's is often half the real one, or less.", "By the formula's charges, its Bi has a partly filled s shell, so in the real crystal those ions may split into two valences, and have no moments. In our tests the lowest forms of BaBiO₃, SrBiO₃ and BiO₂ had two Bi sites and no moments."]}, "run_times": {"this_property": ["HSE06 single point with band energies (16 atoms, 30 k-points, bands at 5 k-points, spin-polarised): 60 s on 16 vCPUs (AMD EPYC).", "r²SCAN single point with independent-particle optics (16 atoms, 400 k-points, 200-point k-mesh for the optics, 131 bands, k·p interpolation between the k-points, spin-polarised): 78 s on 16 vCPUs (AMD EPYC).", "r²SCAN single point with independent-particle optics (16 atoms, 400 k-points, 1 k-point for the optics, 32 empty bands, spin-polarised): 64 s on 16 vCPUs (AMD EPYC).", "Together these used 54 vCPU-minutes."]}}